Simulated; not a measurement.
{"formula": "LiCdP", "space_group": "F-43m", "property": "the gap in a hybrid that is tuned to an exact condition in this crystal", "method": {"name": "an optimally tuned hybrid, starting from the crystal as relaxed in r²SCAN", "program": "Our DFT code; Quantum ESPRESSO 7.5 and the patched development version 8.0dev_s227 for the tuning; Wannier90 4.0.3", "run_in": "an optimally tuned hybrid with spin–orbit coupling", "in_general": "It is a PBE-based variant of Wing et al.'s hybrid (arXiv:2012.03278). Exact exchange has a share 1/ε∞ at long range. At short range it is tuned until removing an electron from a valence Wannier function costs its level's depth. Elements beyond Ni bring spin–orbit coupling. On 16 simple solids' measured cells, ours missed measured gaps by 0.13 eV on average, 0.4 at worst, allowing for omitted zero-point motion. Quantum ESPRESSO gives the energies, Wannier90 the function, pydefect the images' term and our DFT code the bands. Our own scripts find the share and the function's level and spread, and take spin–orbit coupling and off-mesh edges from a simpler hybrid.", "caveats": ["With r²SCAN's permittivity in place of a hybrid's, this version's gaps lay 0.1 eV under the published method's on average in 16 solids, and 0.3 eV under at most."]}, "notes": ["The crystal as relaxed in r²SCAN was calculated, with no atom moved, in a hybrid based on PBE whose share of exact exchange changes smoothly with the distance between electrons, from one value to another, and is half-way at 1.3 Å. That distance, set by a range parameter of 0.2 per bohr, is held fixed. Quantum ESPRESSO and Wannier90 tuned the share, and our DFT code gave the bands.", "The share at short range was tuned on a Wannier function of the topmost isolated valence bands (3 per formula unit), the one whose mean level was highest in a first trial. Its centre is at P, and its spread is 3.95 Å²."], "structure": {"cell": {"a": 6.092}, "sites": [["Li", "4a", 0, 0, 0], ["Cd", "4b", 0.5, 0.5, 0.5], ["P", "4c", 0.25, 0.25, 0.25]], "relaxed_in": "r²SCAN", "starting_structure": "a calculated one from the Open Quantum Materials Database"}, "values": {"band_gap_by_the_optimally_tuned_hybrid_in_eV": 1.4, "excess_of_the_least_direct_gap_over_the_band_gap_by_the_optimally_tuned_hybrid_in_eV": 0, "tuned_share_of_exact_exchange_at_short_range_in_%": 20.4, "spread_of_the_Wannier_function_that_it's_tuned_on_in_Å²": 3.95}, "notes_on_the_results": {"notes": ["At long range the share is 10.8%, the inverse of the electronic permittivity, which by perturbation theory in r²SCAN is 9.23.", "In exact theory, taking an electron out of the highest filled level costs just that level's depth. A solid's bands are too spread out to show whether a hybrid obeys this, so it is asked of the function. In a cell of 39 atoms, with 0.25 eV added for the hole's periodic images, taking the electron out cost within 0.01 eV of the depth at a share of 20%, and 0.05 eV less than the depth at a share of 24%. A straight line through those gives the tuned share, 20.4%. An error of a tenth in the images' term would move that by 1.9 points.", "Band gap in the tuned hybrid, with spin–orbit coupling: 1.40 eV, direct, at Γ. Without the coupling the band gap is 1.41 eV."]}, "run_times": {"this_calculation": ["Our DFT code, r²SCAN DFPT permittivity and Born charges with their ground state (3 atoms, 7×7×7 k-mesh, 10×10×10 k-mesh for the density and further k-points of its own for the field's response): 15 s on 4 vCPUs (AMD EPYC).", "pydefect, image-charge correction: 2 s on 4 vCPUs (Intel Xeon).", "Our DFT code, PBE-based global hybrid single point with band energies (3 atoms, 7×7×7 k-mesh, bands at 2 k-points): 27 s on 16 vCPUs (AMD EPYC).", "Our DFT code, range-separated hybrid single point (3 atoms, 7×7×7 k-mesh): 5 s on 16 vCPUs (AMD EPYC).", "Our DFT code, r²SCAN+SOC single point with band energies (3 atoms, 5×5×5 k-mesh, with a search for the band edges over many further k-points): 4 s on 4 vCPUs (AMD EPYC).", "Our DFT code, PBE-based global hybrid+SOC single point (3 atoms, 7×7×7 k-mesh): 34 s on 16 vCPUs (Intel Xeon)."]}}